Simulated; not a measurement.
{"formula": "K3Fe(PO4)2", "space_group": "P-3m1", "property": "refractive index and optical absorption", "method": {"name": "r²SCAN+U by independent particles, moved to HSE06's gap, without excitons, local fields, phonons or spin–orbit coupling", "program": "dft", "known_error": "We have no test on magnets, and in our tests on 54 other crystals with direct gaps over 1.2 eV, it missed the refractive index measured below the gap by 3% on average."}, "notes": ["In a magnet one shift for all transitions is crude, and those within an ion's own shell, which colour many such crystals, are missing.", "The onsets share the error of HSE06's gap. In our tests on 44 magnetic insulators of 3d metals, HSE06 missed the measured gap, mostly an edge of absorption, by 0.7 eV on average, and was usually too wide.", "The remaining notes are on the crystal's structure and ground state.", "In our tests on oxides, the gap in r²SCAN with a U missed measured ones by 0.5 eV on average, and was about as often too wide as too narrow.", "r²SCAN+U can choose the wrong magnetic order, or give one to a crystal that really has none."], "caution": "Some of these results are doubtful; see the notes after them.", "values": {"refractive_index_at_long_wavelengths": 1.71, "electronic_permittivity": 2.93, "refractive_index_at_589_nm": 1.76, "refractive_index_at_589_nm_by_polarisation": {"across c": 1.76, "along c": 1.75}, "birefringence_at_long_wavelengths": 0.01, "birefringence_at_589_nm": 0.009, "abbe_number": 17, "onset_of_direct_absorption_at_1_per_μm_eV": 3.33, "onset_above_band_gap_eV": 0.12, "onset_of_direct_absorption_at_10_per_μm_eV": 3.6, "direct_absorption_at_589_nm_per_μm": 0, "efficiency_of_an_ideal_solar_cell_0.5_μm_thick_by_direct_absorption_percent": 2.1}, "structure": {"cell": {"a": 5.388, "c": 7.499}, "sites": [["K", "1a", 0, 0, 0], ["K", "2d", "1/3", "2/3", 0.2702], ["Fe", "1b", 0, 0, 0.5], ["P", "2d", "1/3", "2/3", 0.726], ["O", "2d", "1/3", "2/3", 0.9269], ["O", "6i", 0.1768, 0.8232, 0.6556]], "relaxed_in": "r²SCAN+U (U = 2.5 eV on Fe)", "starting_structure": "a calculated one, made by putting other elements into a structure from the Materials Project or the Crystallography Open Database and relaxing it with the learned potential PET-OMat"}, "ground_state": {"method": "r²SCAN+U", "program": "dft", "energy_above_hull_meV_per_atom": 11, "magnetic_order": "antiferromagnetic"}, "notes_on_the_results": {"notes": ["Every transition is moved up by 1.11 eV, which makes the least direct gap 3.21 eV, as in HSE06. That is also its band gap.", "The transition across r²SCAN+U's least direct gap is forbidden or nearly so: its Kane energy 2|p|²/m is under 0.01 eV. No transition at that point up to 3.0 eV higher has a mean Kane energy of 1 eV.", "The polarisations' onsets lie close together: their spread, from where one reaches 1 per μm to where all do, is 0.08 eV.", "Up to 10 eV, the mean ε₂, smoothed by 0.1 eV, has peaks of 1.5 at 3.8 eV, 2.0 at 4.5 eV, 1.5 at 6.4 eV and 0.29 at 7.3 eV.", "The order of its spins splits polarisations that the given structure makes alike, so the spread of the onsets is unsure, and the birefringence may owe something to that order.", "The remaining notes are on the crystal's structure and ground state.", "The crystal lies 11 meV per atom above another structure of this formula, one built by analogy with a form of Na₃FeP₂O₈, in space group C2/c."]}, "run_times": {"this_property": ["HSE06 single point with band energies (28 atoms, 30 k-points, bands at 6 k-points, spin-polarised): 62 s on 16 vCPUs (AMD EPYC).", "r²SCAN+U single point with independent-particle optics (28 atoms, 144 k-points, 193 bands, k·p interpolation between the k-points, spin-polarised): 1.9 min on 16 vCPUs (Intel Xeon).", "r²SCAN+U single point with independent-particle optics (28 atoms, 144 k-points, 1 k-point for the optics, 50 empty bands, spin-polarised): 24 s on 16 vCPUs (AMD EPYC).", "Together these used 53 vCPU-minutes."]}}